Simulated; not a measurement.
{"formula": "Y2ScZrBi4", "space_group": "P2/m", "property": "orbital make-up of the electronic states", "method": {"name": "r²SCAN+rVV10, with Löwdin's projections of the states", "program": "our DFT code", "known_error": "In our tests on 61 crystals, our DFT code and VASP agreed within 0.05 eV on a centre and 1 point on a share nine times in ten, but another choice of orbitals often changes a share by 10 to 60% of itself, and typically moves a centre by 0.1 eV, or by 0.3 for an early metal's d and 0.7 for a metal's p."}, "notes": ["Our DFT code projects the states on free atoms' orbitals, made orthogonal by Löwdin's method, and our own script averages over energy, so counts and shares are approximate.", "A shell's centre is the mean energy of the middle 80% of its filled states, over all its element's atoms, and its marks are the means around their 10% and 90% points. Its count includes its share of the bonds, so a formally empty shell has one too.", "Energies are from the Fermi level, and states are counted down to −17 eV. A shell may have gaps between its marks, so its centre is a mean and needn't be a level. Weight in a distant band can pull a mark far out, and the centre too.", "Densities of states are of both spins, and are converged to about 5%, except beside narrow peaks and in dips. Those at the Fermi level are averaged over about 0.1 eV, so beside a steep edge they take in its tail.", "The rest of the states lies in shells that aren't named, such as most elements' outer s, or in no orbital, as between the atoms. Most metals' empty p shells aren't projected on, so their neighbours' counts and shares take in part of that weight.", "The d shells of Y and Sc are wide enough to take in part of the neighbours' states, so their weight in the filled states and at the Fermi level can be too high.", "These states are calculated without spin–orbit coupling, which would split Bi 6p."], "structure": {"cell": {"a": 7.5, "b": 4.317, "c": 7.514, "beta": 109.4}, "sites": [["Y", "1a", 0, 0, 0], ["Y", "1e", 0.5, 0.5, 0], ["Sc", "1f", 0, 0.5, 0.5], ["Zr", "1g", 0.5, 0, 0.5], ["Bi", "2m", 0.2444, 0, 0.7355], ["Bi", "2n", 0.2537, 0.5, 0.2635]], "relaxed_in": "r²SCAN+rVV10", "starting_structure": "a calculated one from the Alexandria database"}, "values": {"filled_shells": {"Y 4d": {"electrons_per_atom": 2.0, "centre_eV": null, "lower_mark_eV": null, "upper_mark_eV": -1.0}, "Sc 3d": {"electrons_per_atom": 1.8, "centre_eV": -2.39, "lower_mark_eV": null, "upper_mark_eV": -0.9}, "Zr 4d": {"electrons_per_atom": 2.9, "centre_eV": -2.62, "lower_mark_eV": null, "upper_mark_eV": -0.6}, "Bi 6s": {"electrons_per_atom": 1.6, "centre_eV": -11.41, "lower_mark_eV": -11.9, "upper_mark_eV": -10.6}, "Bi 6p": {"electrons_per_atom": 3.9, "centre_eV": -2.94, "lower_mark_eV": -4.4, "upper_mark_eV": -1.6}}, "states_at_the_fermi_level_per_eV_per_atom": 0.34, "mean_states_per_eV_per_atom_in_ranges_from_the_fermi_level": {"−1.5 to 0 eV": 0.21, "−0.3 to 0 eV": 0.27, "0 to 0.3 eV": 0.5, "0 to 1.5 eV": 0.98}, "shares_at_the_fermi_level_percent": {"Zr 4d": 41, "Y 4d": 24, "Sc 3d": 15, "Bi 6p": 14, "Bi 6s": 1, "the rest": 5}, "states_at_the_fermi_level_per_eV_per_atom_of_its_element": {"Y 4d": 0.34, "Sc 3d": 0.42, "Zr 4d": 1.12, "Bi 6s": 0.004, "Bi 6p": 0.099}}, "ground_state": {"method": "r²SCAN+rVV10", "program": "our DFT code", "energy_above_hull_meV_per_atom": 49, "magnetic_order": "none"}, "notes_on_the_results": {"notes": ["Part of Y 4d lies far down, among the s bands, which pull its lower mark down to −8.5 eV, and can pull its centre too, which comes out at −2.83 eV, so neither is given as a value.", "Part of Sc 3d lies far down, among the s bands, which pull its lower mark down to −6.3 eV, so that isn't given as a value.", "Part of Zr 4d lies far down, among the s bands, which pull its lower mark down to −6.4 eV, so that isn't given as a value.", "Within 1.5 eV of the Fermi level the density of states, per eV and atom and averaged over about 0.1 eV, is highest (2.03) at +1.35 eV. Within 1.5 eV of the Fermi level it is lowest (0.13) at −0.70 eV."]}, "run_times": {"this_property": ["Our DFT code, r²SCAN+rVV10 single point with density of states (8 atoms, 200 k-points, 1,500-point k-mesh for the density of states): 45 s on 16 vCPUs (AMD EPYC)."]}}